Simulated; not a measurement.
{"formula": "Na3VO4·3H2O", "space_group": "R3", "property": "point defect", "of": {"defect": "O vacancy", "site": ["O", "3a", 0, 0, 0.8089]}, "method": {"name": "HSE06 supercell at one k-point, with the atoms held where r²SCAN left them after a search in PBEsol, and corrected for its size", "program": "VASP 6.6.1, with our DFT code for the band gap and the permittivities, and pydefect 0.10.1 for the correction", "known_error": "Seven anion vacancies' levels were 0.5 eV from measured ones on average."}, "notes": ["In such a compound of V, HSE06's gap may be too wide as well as too narrow, and the levels' depths err with it.", "The remaining notes are on the crystal's structure and ground state.", "In a chromate or an alkali metal's vanadate, the gap in r²SCAN can be too wide, as four were by 15 to 23% in our tests."], "caution": "Some of these results are doubtful; see the notes after them.", "structure": {"cell": {"a": 8.438, "c": 7.711}, "sites": [["Na", "9b", 0.0188, 0.2317, 0], ["V", "3a", 0, 0, 0.5888], ["O", "3a", 0, 0, 0.8089], ["O", "9b", 0.0831, 0.2171, 0.5048], ["O", "9b", 0.1243, 0.6891, 0.8624], ["H", "9b", 0.0145, 0.6748, 0.1863], ["H", "9b", 0.0371, 0.8336, 0.3049]], "relaxed_in": "r²SCAN", "starting_structure": "a calculated one from the Materials Project"}, "values": {"host_band_gap_eV": 5.71, "stable_charges": [2, 1, 0], "further_charges_may_be_stable": true, "transition_levels": [{"charges": "+2/+1", "above_valence_band_eV": 3.42, "below_conduction_band_eV": 2.28}, {"charges": "+1/0", "above_valence_band_eV": 3.72, "below_conduction_band_eV": 1.99}]}, "ground_state": {"method": "r²SCAN", "program": "our DFT code", "energy_above_hull_meV_per_atom": 0, "magnetic_order": "none"}, "notes_on_the_results": {"notes": ["Charges from +2 to 0 were calculated, in a supercell of 102 atoms whose images lie 10.1 Å apart. There, at one mean-value k-point, away from Γ, VASP relaxed about 14 defect structures with PBEsol, and then, with r²SCAN, the best at each charge that the defect held. A relaxation stops, often at its first step in the second functional, once it is predicted to gain under 4 meV more in the first or 8 meV in the second, and that gain is counted. One that runs out of steps may have up to 50 meV left. The size correction (after Kumagai and Oba) uses a static permittivity of 6.6 to 6.9 by axis. Of the two sites on which it settled, it is on the one that is lowest at a charge of +2, by 0.16 eV in PBEsol. Its other charges were started only there, and on another site its levels may differ.", "VASP then ran HSE06 on three of the defect's structures and on the perfect cell, with the atoms held. Those are the states that were stable in r²SCAN or might become so, and the hybrid hasn't tested any other charge. The valence-band top is the perfect cell's highest level, moved by r²SCAN's step from its k-point to the true top, and the gap of 5.7 eV is HSE06's by our DFT code.", "As the Fermi level rises through the gap, the defect's charge goes from +2 to +1, then 0. (+2/+1) lies 3.42 eV above the valence-band top and 2.28 eV below the conduction-band bottom. (+1/0) lies 3.72 eV above the valence-band top and 1.99 eV below the conduction-band bottom. No negative state was found to be stable in the gap.", "Counting from the valence-band top, the study from r²SCAN's energies, in the same gap, has (+2/+1) at 3.51 eV; (+1/0) at 3.67 eV.", "At a charge of +2, one O atom nearby moves 2.7 Å, into the empty site (so that the vacancy is then on that atom's site), and then has 1 H at 1.02 Å. At a charge of +1, with one unpaired electron and 86% of the atoms' spin on one V, its nearest V (at first 1.70 Å away) moves about 0.2 Å outwards. At a charge of 0, its nearest V (at first 1.70 Å away) moves about 0.3 Å outwards.", "Where this defect's charge is +2, an atom has left its site, or a carrier lies some way off, so the defect has no clear centre. The size correction's point charge is then put at whichever of several places, among the defect's parts, makes the correction largest. One point charge describes so extended a defect only roughly, so that energy and its levels are less sure.", "At a charge of +2 at least one starting structure didn't settle, or rearranged the whole cell, and is left out. It didn't settle on every site, so a lower one may have been missed. No run was made at a negative charge, since the search stops where PBEsol shows no level of the defect's own for more electrons, so such a state isn't ruled out.", "At a charge of +2 the vacancy has moved from the site that is named to a neighbouring one, which may be of another kind. Only the nearest neighbours are listed, so longer bonds may be left out.", "At +2 the search also started with the cation that has lost its O bonded to another anion nearby. The sites were compared without such starts, which only the reported one had. Where that left a charge with several likely forms, r²SCAN relaxed each, and chose among them. A lower form that none of the starts leads to isn't ruled out."]}, "run_times": {"this_property": ["Our DFT code, r²SCAN single point (17 atoms, 4×4×4 k-mesh): 8 s on 4 vCPUs (Intel Xeon).", "Our DFT code, HSE06 single point with band energies (17 atoms, 54 k-points, bands at 3 k-points): 36 s on 16 vCPUs (Intel Xeon).", "Our DFT code, r²SCAN single point with band energies (17 atoms, 128 k-points, bands at 4 k-points): 10 s on 4 vCPUs (Intel Xeon).", "Our DFT code, r²SCAN DFPT Γ-point phonons, permittivity and Born charges with their ground state (17 atoms, 4×4×4 k-mesh, further k-points of its own for the field's response): 22 s on 16 vCPUs (AMD EPYC).", "pydefect, finite-size charge corrections, 21 runs: 2 to 4 s each on 4 vCPUs, summing to 55 s.", "Its runs, timed or not, include those on the perfect crystal, and the semilocal search for the defect's structures."]}}